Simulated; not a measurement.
{"material": "amorphous Si₇₅Al₁₃Y₁₂ oxynitride with 37% N", "family": "silicate glasses and oxynitrides", "design": {"base": "Si", "second": "Al", "second_percent": 13, "third": "Y", "third_percent": 12, "fourth": null, "fourth_percent": 0, "nitrogen": 37}, "nominal_atomic_percent": {"Al": 5.03, "N": 22.67, "O": 38.6, "Si": 29.04, "Y": 4.65}, "method": "One cell of this glass, which learned potentials quenched from the melt and DFT then relaxed. One cell's values scatter about the glass's. Springs kept the hot anions from pairing. So fast a quench leaves more disorder than a real glass has, and the composition may really crystallise or unmix. VASP then calculated the cells in r²SCAN+rVV10 at one k-point, without spin. A cell counts as relaxed if no force is over 0.15 eV/Å. A learned potential proposes how the ions follow a strain or a field, and directions in which it slides are pinned. That can leave one cell's modulus a fifth too high. The moduli are Voigt's averages, an upper bound. Neighbours are counted within 1.32 times the cation's usual distance to its three nearest anions, and their means are over the cations. The mean bond length averages each kind of bond's median. The formation energy is from the elements' crystals and molecules, whose runs had their own cutoff and k-meshes, with no correction. The electrons' responses are plain r²SCAN's. The spectrum is of independent electrons on a finer mesh, with the empty bands raised by HSE06's shift. Tauc's line is fitted where α is 30,000 to 200,000 per cm, and no gap is given where it ends well below the cells' lowest transitions. The index is at 633 nm, from ε∞ in a finite field, with that spectrum's dispersion.", "check_against_measurements": {"summary": "Against measurements on dense films and bulk glasses of oxides and oxynitrides, this method's mean error, and its root-mean-square error in a change, were: density 1% low and 5% (45 cases); Young's modulus 18% low and 21% (29 cases); index 1% high and 3% (34 cases); dielectric constant κ 3% low and 37% (76 cases); Tauc gap 13% low and 23% (31 cases, and 1 with no value). Over amorphous materials of all sorts, they were 1% high and 2% for 50 bond lengths, and 1% high and 13% for 53 coordination numbers. No formation energy or thermal conductivity was compared.", "properties": {"density": {"bar": "met", "least_change_taken_as_resolved": "12%"}, "Young's modulus": {"bar": "missed, with an error in a change of 21% (23% among films), against a bar of 11% and 64% for predicting no change", "least_change_taken_as_resolved": "26%"}, "refractive index": {"bar": "missed, with an error in a change of 4.1% among films, against a bar of 3.5% and 19% for predicting no change", "least_change_taken_as_resolved": "7%"}, "dielectric constant κ": {"bar": "missed, with an error in a change of 37% (45% among films), against a bar of 15% and 90% for predicting no change", "least_change_taken_as_resolved": "45%"}, "Tauc gap": {"bar": "missed, with an error in a change of 23%, against a bar of 9% and 39% for predicting no change", "least_change_taken_as_resolved": "26%"}, "mean bond length": {"bar": "missed, with an error in a change of 2.7% among films, against a bar of 2% and 22% for predicting no change", "least_change_taken_as_resolved": "4%"}, "mean coordination number": {"bar": "missed, with an error in a change of 13% (15% among films), against a bar of 10% and 69% for predicting no change", "least_change_taken_as_resolved": "17%"}}}, "atoms_in_the_cell": {"Al": 5, "N": 23, "O": 39, "Si": 30, "Y": 4}, "density_g_per_cm3": 3.185, "youngs_modulus_gpa": 153.217, "mean_coordination": 4.282, "mean_bond_length_angstrom": 1.811, "formation_energy_ev_per_atom": -2.315, "static_dielectric_constant": 8.352, "refractive_index": 1.805, "tauc_gap_ev": 4.998, "bulk_modulus_gpa": 92.01, "shear_modulus_gpa": 62.667, "electronic_dielectric_constant": 3.189, "hse06_gap_between_levels_at_gamma_ev": 4.498, "failures": [], "structure_from_the_learned_potential": {"cubic_cell_side_angstrom": 10.619, "positions_angstrom": {"Al": [[1.774, 4.749, 2.116], [9.464, 4.779, 1.362], [7.597, 6.597, 2.161], [0.331, 5.981, 9.778], [5.666, 4.722, 8.208]], "N": [[3.436, 7.448, 1.761], [0.604, 2.712, 6.476], [8.685, 2.725, 8.814], [5.521, 3.479, 3.438], [7.925, 4.629, 2.493], [2.292, 4.955, 6.358], [9.685, 1.372, 1.482], [0.233, 3.785, 1.955], [9.364, 2.746, 4.046], [3.186, 2.837, 4.775], [0.878, 1.499, 3.885], [0.809, 6.958, 5.869], [3.57, 7.14, 4.77], [2.847, 10.026, 0.594], [7.408, 5.476, 8.6], [8.965, 9.799, 7.688], [3.621, 1.179, 2.999], [3.972, 5.566, 9.071], [6.984, 0.473, 9.441], [9.706, 4.713, 10.197], [4.82, 1.346, 0.517], [2.376, 0.481, 6.079], [5.86, 2.958, 8.841]], "O": [[7.261, 8.324, 9.029], [5.839, 6.02, 2.276], [9.219, 9.333, 2.184], [9.492, 5.467, 4.488], [1.424, 4.106, 8.763], [5.073, 8.929, 3.51], [3.841, 10.439, 8.493], [7.136, 0.141, 1.55], [3.602, 8.046, 9.613], [9.641, 0.625, 5.643], [0.808, 8.222, 1.136], [1.873, 1.817, 0.923], [9.592, 7.179, 9.29], [9.054, 9.919, 10.392], [3.478, 3.268, 10.166], [9.439, 6.627, 1.688], [5.777, 3.951, 0.724], [4.513, 9.414, 6.1], [7.297, 6.819, 0.38], [1.511, 6.774, 8.702], [2.414, 9.18, 3.162], [5.332, 9.415, 0.024], [1.166, 1.086, 8.623], [8.946, 7.696, 5.769], [2.377, 8.633, 7.458], [5.802, 1.698, 5.203], [7.486, 9.828, 5.231], [5.046, 4.112, 6.312], [3.291, 3.912, 2.147], [7.39, 4.075, 5.236], [7.67, 7.691, 3.501], [10.547, 7.827, 3.646], [1.818, 5.345, 0.282], [9.995, 4.925, 7.547], [3.099, 2.628, 7.443], [6.282, 7.481, 5.705], [4.363, 7.06, 7.262], [7.388, 1.272, 7.008], [1.719, 5.62, 3.637]], "Si": [[8.567, 4.212, 4.094], [2.731, 4.585, 9.697], [2.466, 1.265, 4.437], [2.309, 8.72, 1.569], [3.847, 9.628, 9.904], [3.902, 2.953, 3.248], [8.071, 9.769, 9.083], [2.116, 6.19, 5.102], [1.756, 1.65, 7.273], [0.842, 4.287, 7.168], [10.395, 1.961, 5.155], [7.563, 8.166, 5.014], [8.826, 4.382, 8.75], [10.155, 8.033, 2.132], [8.853, 10.594, 1.252], [5.994, 3.266, 5.096], [4.709, 7.789, 5.868], [3.119, 7.095, 8.343], [7.938, 6.898, 9.46], [8.355, 0.1, 6.453], [7.241, 1.934, 8.52], [3.706, 8.083, 3.332], [3.165, 0.978, 1.259], [10.45, 2.301, 2.686], [6.212, 4.43, 2.223], [5.029, 2.857, 10.319], [3.401, 3.65, 6.226], [6.098, 0.237, 0.235], [10.113, 6.902, 4.884], [3.263, 9.936, 7.003]], "Y": [[0.131, 2.292, 10.233], [5.914, 0.211, 3.699], [0.089, 8.262, 7.525], [4.975, 6.804, 0.356]]}}, "structure_relaxed_by_dft": {"cubic_cell_side_angstrom": 10.591, "positions_angstrom": {"Al": [[1.774, 4.75, 2.111], [9.441, 4.774, 1.359], [7.574, 6.594, 2.155], [0.324, 5.995, 9.771], [5.643, 4.727, 8.182]], "N": [[3.417, 7.409, 1.754], [0.604, 2.697, 6.459], [8.661, 2.727, 8.789], [5.509, 3.467, 3.432], [7.902, 4.617, 2.485], [2.293, 4.938, 6.356], [9.622, 1.407, 1.459], [0.236, 3.789, 1.96], [9.338, 2.743, 4.043], [3.172, 2.824, 4.76], [0.867, 1.488, 3.865], [0.822, 6.942, 5.868], [3.58, 7.104, 4.76], [2.837, 9.994, 0.588], [7.379, 5.475, 8.563], [8.95, 9.779, 7.683], [3.603, 1.17, 2.986], [3.952, 5.545, 9.037], [6.957, 0.479, 9.414], [9.668, 4.718, 10.17], [4.801, 1.344, 0.517], [2.375, 0.461, 6.054], [5.836, 2.956, 8.811]], "O": [[7.21, 8.309, 8.996], [5.82, 6.02, 2.287], [9.225, 9.349, 2.211], [9.465, 5.463, 4.478], [1.407, 4.083, 8.746], [5.068, 8.891, 3.48], [3.853, 10.405, 8.465], [7.113, 0.137, 1.554], [3.588, 8.018, 9.59], [9.639, 0.59, 5.621], [0.799, 8.199, 1.123], [1.844, 1.8, 0.924], [9.562, 7.181, 9.265], [9.01, 9.872, 10.382], [3.456, 3.26, 10.145], [9.412, 6.62, 1.688], [5.75, 3.961, 0.717], [4.539, 9.384, 6.075], [7.282, 6.814, 0.379], [1.506, 6.751, 8.677], [2.411, 9.15, 3.156], [5.322, 9.38, 0.043], [1.155, 1.034, 8.595], [8.94, 7.687, 5.762], [2.402, 8.591, 7.427], [5.771, 1.685, 5.204], [7.47, 9.806, 5.222], [5.026, 4.099, 6.293], [3.288, 3.909, 2.141], [7.364, 4.076, 5.231], [7.668, 7.697, 3.481], [10.543, 7.809, 3.643], [1.801, 5.339, 0.286], [9.959, 4.914, 7.516], [3.09, 2.599, 7.428], [6.292, 7.441, 5.684], [4.382, 7.028, 7.25], [7.383, 1.28, 6.976], [1.72, 5.605, 3.636]], "Si": [[8.54, 4.208, 4.087], [2.711, 4.575, 9.676], [2.452, 1.252, 4.415], [2.303, 8.688, 1.56], [3.841, 9.597, 9.878], [3.891, 2.938, 3.238], [8.036, 9.745, 9.061], [2.122, 6.171, 5.1], [1.747, 1.624, 7.251], [0.835, 4.278, 7.146], [10.364, 1.945, 5.14], [7.562, 8.149, 5.002], [8.795, 4.385, 8.721], [10.128, 8.025, 2.137], [8.821, 10.579, 1.256], [5.976, 3.254, 5.089], [4.72, 7.752, 5.851], [3.117, 7.073, 8.311], [7.909, 6.891, 9.422], [8.344, 0.097, 6.44], [7.217, 1.938, 8.491], [3.698, 8.04, 3.32], [3.145, 0.972, 1.255], [10.424, 2.3, 2.671], [6.189, 4.427, 2.222], [5.01, 2.852, 10.287], [3.386, 3.627, 6.213], [6.077, 0.238, 0.237], [10.105, 6.887, 4.881], [3.283, 9.907, 6.973]], "Y": [[0.116, 2.286, 10.178], [5.894, 0.199, 3.704], [0.11, 8.268, 7.508], [4.961, 6.783, 0.352]]}}, "run_times": ["melt and quench on the learned potential PET-MAD-S 1.6 (with VASP's single points, to correct its pressure), 6 runs (98 to 103 atoms): 6,643 to 6,990 s each on 4 vCPUs (AMD EPYC).", "r²SCAN+rVV10 relaxation in VASP, 6 runs (98 to 103 atoms): 329 to 1,025 s each on 16 vCPUs (AMD EPYC, Intel Xeon).", "r²SCAN response to a field in VASP, 4 runs (98 to 101 atoms): 1,239 to 1,815 s each on 16 vCPUs (AMD EPYC).", "r²SCAN+rVV10 force constants in VASP, 4 runs (98 to 101 atoms): 374 to 586 s each on 16 vCPUs (AMD EPYC, Intel Xeon).", "r²SCAN+rVV10 elastic constants in VASP, 6 runs (98 to 103 atoms): 497 to 1,082 s each on 16 vCPUs (AMD EPYC, Intel Xeon).", "HSE06 levels in VASP, 4 runs (98 to 101 atoms): 97 to 297 s each on 16 vCPUs (AMD EPYC, Intel Xeon).", "r²SCAN optical spectrum in VASP, 4 runs (98 to 101 atoms): 506 to 737 s each on 16 vCPUs (AMD EPYC)."]}